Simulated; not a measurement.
{"formula": "K5ScO4", "space_group": "Pmmn", "property": "spin–orbit splittings at the band edges", "method": {"name": "r²SCAN with spin–orbit coupling", "program": "dft", "known_error": "In our tests on 11 semiconductors with no atom heavier than tellurium, r²SCAN's split-off energies were typically 5% under the measured ones (in Carrier and Wei, arXiv:cond-mat/0403409), while its gaps are usually too narrow, and its spin splittings have had only one test against measurement (Sakano et al., arXiv:1205.3005)."}, "notes": ["The bands, and so the gap, were made self-consistent with spin–orbit coupling, with no atom moved.", "The crystal has an inversion, which with time reversal keeps every level twofold, so no band's spins are split.", "The remaining notes are on the crystal's structure and ground state.", "The gap in r²SCAN is typically 20 to 30% too narrow, by our tests."], "values": {"r²SCAN_gap_without_the_coupling_eV": 2.67, "r²SCAN_gap_with_the_coupling_eV": 2.67, "valence_top_at": "Γ", "conduction_bottom_at": "Γ", "valence_spin_splitting_meV": 0, "valence_spin_splitting_coefficient_α_eV_Å": 0, "conduction_spin_splitting_meV": 0, "conduction_spin_splitting_coefficient_α_eV_Å": 0}, "structure": {"origin_choice": 2, "cell": {"a": 8.004, "b": 8.34, "c": 6.2}, "sites": [["K", "2a", 0.25, 0.25, 0.1679], ["K", "8g", 0.0147, 0.5604, 0.2605], ["Sc", "2b", 0.25, 0.75, 0.7857], ["O", "4e", 0.25, 0.546, 0.9602], ["O", "4f", 0.5372, 0.25, 0.3856]], "relaxed_in": "r²SCAN", "starting_structure": "a calculated one from the Alexandria database"}, "ground_state": {"method": "r²SCAN", "program": "dft", "energy_above_hull_meV_per_atom": 14, "magnetic_order": "none"}, "notes_on_the_results": {"notes": ["Without the coupling, neither edge is a threefold level that lies clear of the other bands, so no split-off energy is given.", "The remaining notes are on the crystal's structure and ground state.", "The crystal lies 14 meV per atom above another structure of this formula, one built by analogy with a form of K₅FeO₄, in space group Pbca."]}, "run_times": {"this_property": ["r²SCAN+SOC single point with band energies (20 atoms, 24 k-points, with a search for the band edges over many further k-points): 17 s on 16 vCPUs (AMD EPYC)."]}}